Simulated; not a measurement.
{"formula": "BiOF", "space_group": "P4/nmm", "property": "relaxed structure and formation energy", "method": {"name": "r²SCAN", "program": "dft", "known_error": "On oxides and halides in our tests, it missed measured formation enthalpies by 0.07 eV per atom and volumes by 1% on average. Its competing phases and elements may have used any of our builds. Put on one zero, their energies agreed within 0.13 meV per atom in nine of ten, but about one magnetic run in fifty ended in another state."}, "notes": ["A learned potential took the relaxation's first steps, and DFT finished it. No distortion of lower symmetry was looked for, except any that an order of spins or orbitals brings, so the crystal may be unstable against one.", "The values with spin–orbit coupling rest on a further run, with no atom moved. All the others leave it out. In our tests on four compounds of Pb, formation energies lay 0.12 eV per atom below measured enthalpies on average without the coupling, and 0.03 below with it.", "The hull is built from a list of measured and predicted phases of these elements, in the same method. Most of those were relaxed by a learned potential and then loosely by DFT, which in a few left the potential's cell as it was.", "Without spin–orbit coupling, which lowers free atoms of Tl, Pb, Bi and Po, the cohesive energy is too high.", "A crystal with this formula and space group has been made, but this one began from another, predicted structure, and needn't have the same arrangement of atoms.", "The formation energy is relative to rhombohedral Bi, O₂ molecules and F₂ molecules.", "The relaxed crystal is itself among the listed phases, one from the Materials Project.", "With spin–orbit coupling a gap in r²SCAN is usually too narrow, so it needn't be nearer the real one than the gap without."], "values": {"formation_energy_eV_per_atom": -1.923, "energy_above_hull_meV_per_atom": 23, "cohesive_energy_eV_per_atom": 3.92, "band_gap_eV": 3.07, "gap_is_direct": false, "least_direct_gap_eV": 3.49, "density_g_per_cm3": 8.88, "volume_Å3_per_atom": 15.21, "magnetic_order": "none", "formation_energy_with_spin_orbit_eV_per_atom": -1.747, "band_gap_with_spin_orbit_eV": 2.59, "least_direct_gap_with_spin_orbit_eV": 3.03, "dimensions_of_bonding": 3, "is_polar": false, "nearest_neighbours_Å": {"Bi–O": 2.34, "Bi–F": 2.58}, "neighbours": {"Bi": "4 O at 2.34 Å and 4 F at 2.58 Å", "O": "4 Bi at 2.34 Å", "F": "4 Bi at 2.58 Å"}, "shortest_distances_of_other_pairs_Å": {"Bi–Bi": 3.75}, "lowest_mixture_of_other_formulas": [{"formula": "Bi7O5F11", "space_group": "C2", "share_of_atoms": 0.697, "formation_energy_eV_per_atom": -2.198, "structure_is_from": "the Materials Project"}, {"formula": "Bi2O3", "space_group": "P2_1/c", "share_of_atoms": 0.303, "formation_energy_eV_per_atom": -1.284, "structure_is_from": "the Materials Project"}], "energy_above_that_mixture_meV_per_atom": -3}, "measured": ["Measured: band gap 3.64 eV (optical gap).", "Measured: band gap 3.64 eV.", "Measured: band gap 3.6 eV (approximate value).", "Measured: band gap 3.4 eV.", "Measured: density 9 g/cm³ (zavaritskite, measured specific gravity).", "Measured: density 9.1 g/cm³ (E0_1 type).", "Measured: volume 14.66 Å³/atom (diffraction)."], "structure": {"origin_choice": 2, "cell": {"a": 3.979, "c": 5.764}, "sites": [["Bi", "2c", 0.25, 0.25, 0.2152], ["O", "2a", 0.75, 0.25, 0], ["F", "2b", 0.75, 0.25, 0.5]], "relaxed_in": "r²SCAN", "before_relaxation": {"source": "a calculated one from the Open Quantum Materials Database", "space_group": "P4/nmm", "origin_choice": 2, "cell": {"a": 3.962, "c": 5.751}, "sites": [["Bi", "2c", 0.25, 0.25, 0.2171], ["O", "2a", 0.75, 0.25, 0], ["F", "2b", 0.75, 0.25, 0.5]]}}, "notes_on_the_results": {"notes": ["Through its 4 O and 4 F, Bi shares edges with 12 Bi.", "The crystal lies 23 meV per atom above another structure of this formula, one built by analogy with a form of ScOF, in space group Pbcm. That structure has a formation energy of −1.946 eV per atom and 14.7 Å³ per atom, and is listed with 12 atoms in its primitive cell. On its own mesh of k-points, that structure's gap is 3.7 eV in r²SCAN.", "No moments survive from a start with parallel spins.", "The band gap is indirect, from a point near k = (0.43, 0, 0.5) to Z. The least direct gap lies at Z. Here k is in the reciprocal axes of the conventional cell.", "Without spin–orbit coupling, a wide gap in r²SCAN of an oxide of Bi is typically within about 10% of the measured edge of absorption."]}, "run_times": {"relaxation_and_ground_state": ["The learned potential PET-MAD, first guess at the structure, which DFT may not use (6 atoms): 10 s on 4 vCPUs (AMD EPYC).", "r²SCAN single point, 2 runs (6 atoms): 5 s (64 k-points) and 8 s (96 k-points, spin-polarised) on 4 vCPUs (AMD EPYC).", "r²SCAN relaxation, 2 runs (6 atoms): 10 s (96 k-points, 6 steps) and 10 s (392 k-points, 2 steps) on 4 vCPUs (AMD EPYC).", "r²SCAN single point with band energies, 3 runs (6 atoms, 96 k-points): from 4 s (bands at 12 k-points) to 8 s (bands at 73 k-points) on 4 vCPUs (AMD EPYC), summing to 17 s.", "r²SCAN+SOC single point with band energies (6 atoms, 64 k-points, bands at 12 k-points): 7 s on 4 vCPUs (AMD EPYC).", "r²SCAN+SOC single point with band energies (6 atoms, 64 k-points, with a search for the band edges over many further k-points): 5 s on 16 vCPUs (AMD EPYC).", "Together these used 5.8 vCPU-minutes."]}}